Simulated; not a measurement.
{"material": "amorphous SiO₂/largely crystalline HfO₂ with an oxide layer of 50% Gd and 50% La", "family": "dipole layers between amorphous silica and largely crystalline hafnia", "design": {"dopant": "La", "codopant": "Gd", "share": 50}, "added_cations_1e14_per_cm2": {"Gd": 3.63, "La": 3.63}, "method": "Learned potentials made this structure. NEP89 quenched the two films, and PET-MAD relaxed them, and then, with every mass set to 25 u, melted the middle of the stack at 5000 K, held it at 3200 K for 4.5 ps, cooled it to 1400 K in 9 ps and then to 100 K, and relaxed it. r²SCAN in VASP at 420 eV (PAW, Γ point, dipole correction) then relaxed it for up to 12 steps, towards 0.12 eV/Å. Atoms tagged 0 stayed where the potentials put them, and those tagged 2 moved as one body. A threshold shift is the vacuum step of a blank, which is the same stack with a layer of HfO₂, less this stack's. The learned potential is poor for open 4f shells, so it melted Y in place of Gd, and only the DFT relaxation tells the two apart. There Gd is trivalent, with its 4f electrons held in the core, so their levels are left out of the gap. Our DFT code has no PAW file of Eu, Gd or Yb with 4f in the core, so VASP calculated these cells. The undoped ones are our DFT code's.", "check_against_measurements": "This method missed its check: for six elements, differences between mean shifts were 0.32 V off, where 0.25 was allowed and predicting no change gives 0.44. That supports a large change's direction, and not its size. The other quantities are unchecked. Measured with Gd alone, in other stacks: about −0.35 V from a cap of unknown dose, though +0.11 V without the gate's silicon overlayer (Caraveo-Frescas et al., Applied Physics Letters, 2012).", "limits": "There is no silicon channel, gate metal or fixed charge, and the layer was put at the interface by hand. The potentials have no explicit long-range electrostatics. PET-MAD's energies favour large dipoles more than r²SCAN's do, so it probably exaggerates differences between layers. The slab's free faces can set its gap. The melt's height is fixed by an assumed volume for each oxide, which the added thickness mostly repeats.", "note": "This is one small glass. Its step scatters from glass to glass by 0.6 to 1.2 V, depending on the layer, so only the mean of many is a prediction. A state's shares are of its weight inside VASP's PAW spheres, and another division would give other shares.", "zero_of_the_shifts": "The blank only adds HfO₂ to HfO₂, which should shift nothing, yet its vacuum step lies 0.26 ± 0.05 V from that of the stack with no layer, for an unknown cause. So the zero of these shifts is unsure by about that much, and those from the blank were mostly more negative than the measured ones.", "threshold_shift_of_all_cells_V": {"mean": -0.617, "standard_error": 0.077, "cells": 128, "mean_from_the_stack_with_no_layer": -0.352}, "r2SCAN": {"vacuum_step_hafnia_less_silica_eV": -1.103, "slab_gap_eV": 4.31, "highest_filled_state_shares": {"O": 0.94, "Si": 0.01, "Hf": 0.03, "Gd": 0.01, "La": 0.01}, "lowest_empty_state_shares": {"O": 0.15, "Si": 0.0, "Hf": 0.84, "Gd": 0.01, "La": 0.01}, "threshold_shift_V": -0.068, "largest_force_left_eV_per_angstrom": 0.561, "dopants": {"Gd": {"effective_coordination_number": 5.17, "oxygen_bond_angstrom": 2.282, "share_of_its_oxygens_on_Si": 0.38, "share_of_its_oxygens_on_Hf": 0.62}, "La": {"effective_coordination_number": 5.09, "oxygen_bond_angstrom": 2.424, "share_of_its_oxygens_on_Si": 0.33, "share_of_its_oxygens_on_Hf": 0.56}}, "Si_O_Si_bridges": 42, "oxygens_on_one_Si": 12, "O_O_bonds": 0}, "structure_from_the_learned_potentials": {"cell_angstrom": [10.5, 10.5, 29.0], "elements": "O O O O O Si Si O O O O O O O Si O O Si O O O Si Si Si Si O O Si O O O Si O Si O O O O O O O Si O O O Si O Si O O Si Si O O Si O Si O O Si Si O O O Si O Si O O Si O Si Hf Hf Hf Hf Hf O O O O Hf O O Hf O Hf Hf Hf O O O O Hf O Hf O O O O O O O O O O O O O O O Hf Hf O Hf O Hf O O O Hf O Hf O O O O Hf O Hf O Hf Hf Hf O O O O O O O O O Hf Gd O La La La O O Gd Gd O O O O Gd O O O O O La", "tags": "11101111001111100001111010001011000001101101100001000001001011000110000121212121212221212211122211122221221121121221221211112211111121221221221111111111111111111111", "positions_angstrom": [[0.548, 8.857, 12.889], [2.283, 8.579, 10.735], [2.473, 4.705, 9.788], [6.349, 4.383, 5.607], [7.01, 8.853, 9.274], [2.015, 9.262, 12.221], [0.265, 4.744, 13.72], [5.434, 7.39, 11.7], [3.03, 7.819, 5.959], [0.044, 4.913, 8.338], [0.012, 0.314, 9.774], [8.057, 3.688, 11.949], [7.759, 9.565, 11.75], [5.953, 4.847, 11.28], [2.503, 5.961, 15.302], [4.617, 9.996, 6.128], [5.6, 1.878, 5.613], [1.66, 4.864, 8.394], [2.139, 3.711, 7.362], [1.886, 5.104, 14.033], [7.801, 6.961, 11.085], [6.6, 3.301, 11.314], [2.493, 9.196, 9.214], [7.954, 4.515, 5.871], [6.215, 6.377, 10.737], [3.749, 8.804, 8.308], [10.024, 2.492, 7.293], [2.183, 3.877, 5.741], [6.646, 2.838, 9.731], [4.959, 3.397, 7.687], [1.761, 0.395, 11.929], [9.539, 3.263, 11.428], [3.728, 3.622, 5.311], [8.817, 10.15, 6.007], [9.662, 0.844, 5.276], [1.021, 2.878, 5.145], [1.15, 9.013, 8.306], [3.227, 9.118, 13.235], [6.214, 6.449, 9.104], [2.187, 6.271, 7.799], [0.035, 4.399, 12.132], [2.888, 3.334, 10.553], [5.723, 0.973, 8.086], [9.482, 8.526, 9.835], [2.61, 0.285, 9.508], [6.803, 7.678, 8.158], [1.872, 5.429, 5.332], [10.202, 9.527, 8.79], [5.679, 7.827, 6.989], [4.108, 6.215, 15.256], [5.149, 3.364, 6.059], [10.038, 2.383, 5.665], [9.385, 9.998, 7.509], [8.171, 4.303, 7.487], [5.798, 0.552, 6.504], [4.102, 2.48, 9.878], [9.48, 3.697, 8.235], [8.848, 3.365, 5.125], [9.89, 1.812, 12.02], [4.233, 8.568, 6.794], [8.017, 8.518, 10.541], [9.378, 3.265, 9.796], [7.244, 10.468, 6.124], [8.555, 5.945, 5.355], [9.135, 7.288, 6.074], [0.112, 3.371, 14.566], [5.366, 2.384, 8.86], [8.223, 7.359, 7.433], [0.26, 7.228, 6.252], [1.817, 6.752, 6.287], [8.934, 8.699, 5.273], [1.378, 0.908, 10.386], [0.95, 1.268, 23.439], [5.195, 4.383, 19.844], [3.544, 3.018, 22.354], [4.822, 8.318, 19.572], [8.793, 6.518, 22.33], [1.403, 4.296, 19.056], [2.428, 4.766, 22.058], [7.062, 6.277, 16.106], [7.673, 4.769, 22.046], [2.362, 3.279, 17.59], [4.915, 3.022, 23.827], [7.357, 10.012, 23.864], [6.209, 1.266, 23.45], [0.892, 9.577, 18.757], [3.545, 6.52, 22.351], [7.908, 1.257, 19.619], [8.791, 10.018, 22.33], [2.102, 3.015, 23.875], [4.172, 1.204, 14.155], [9.079, 8.105, 17.824], [8.978, 3.05, 20.16], [6.21, 4.768, 23.447], [10.159, 3.017, 23.806], [0.954, 4.765, 23.441], [3.71, 1.763, 17.969], [5.816, 8.89, 14.249], [6.248, 0.088, 19.366], [4.954, 1.274, 21.868], [4.955, 8.268, 21.867], [7.358, 6.518, 23.862], [2.1, 6.518, 23.867], [0.816, 2.058, 17.133], [7.674, 8.267, 22.043], [10.202, 1.271, 21.849], [8.352, 0.954, 14.884], [9.185, 4.859, 17.856], [10.202, 8.272, 21.851], [3.945, 6.469, 20.164], [6.244, 2.644, 19.74], [6.211, 8.265, 23.446], [0.005, 8.001, 14.611], [7.358, 3.019, 23.864], [0.954, 8.269, 23.438], [6.455, 7.827, 18.69], [3.543, 10.021, 22.35], [4.914, 10.021, 23.822], [3.728, 3.024, 20.29], [2.099, 10.018, 23.871], [7.834, 6.472, 18.002], [8.854, 6.475, 20.078], [4.657, 1.234, 19.735], [8.869, 10.03, 20.211], [10.16, 6.519, 23.805], [4.914, 6.519, 23.827], [6.446, 5.067, 18.481], [10.038, 8.408, 19.588], [2.797, 10.455, 16.161], [4.669, 1.457, 16.076], [3.935, 4.641, 18.217], [10.037, 4.76, 19.662], [8.791, 3.018, 22.331], [2.52, 6.241, 18.624], [2.426, 1.27, 22.056], [10.202, 4.766, 21.853], [3.597, 7.834, 17.964], [2.429, 8.271, 22.057], [4.952, 4.772, 21.868], [3.757, 9.976, 20.189], [10.158, 10.024, 23.804], [7.673, 1.267, 22.052], [1.994, 5.35, 16.737], [1.115, 0.068, 17.102], [2.449, 2.576, 13.858], [8.506, 1.143, 17.75], [7.732, 9.753, 16.416], [5.271, 10.399, 12.52], [8.834, 2.826, 16.201], [5.459, 10.206, 16.526], [10.498, 9.668, 15.766], [3.971, 8.716, 15.523], [5.411, 4.808, 16.508], [0.859, 6.786, 19.494], [1.5, 2.486, 10.306], [6.194, 2.802, 16.176], [3.348, 3.22, 15.779], [9.182, 0.131, 13.107], [9.938, 6.052, 14.213], [8.615, 8.564, 14.346], [3.13, 3.437, 12.116], [6.004, 2.065, 12.136], [1.881, 7.475, 15.293], [6.939, 7.101, 13.657]]}, "structure_after_r2SCAN": {"cell_angstrom": [10.5, 10.5, 29.0], "elements": "O O O O O Si Si O O O O O O O Si O O Si O O O Si Si Si Si O O Si O O O Si O Si O O O O O O O Si O O O Si O Si O O Si Si O O Si O Si O O Si Si O O O Si O Si O O Si O Si Hf Hf Hf Hf Hf O O O O Hf O O Hf O Hf Hf Hf O O O O Hf O Hf O O O O O O O O O O O O O O O Hf Hf O Hf O Hf O O O Hf O Hf O O O O Hf O Hf O Hf Hf Hf O O O O O O O O O Hf Gd O La La La O O Gd Gd O O O O Gd O O O O O La", "tags": "11101111001111100001111010001011000001101101100001000001001011000110000121212121212221212211122211122221221121121221221211112211111121221221221111111111111111111111", "positions_angstrom": [[0.527, 8.405, 12.902], [2.208, 8.384, 10.687], [2.445, 4.63, 9.781], [6.349, 4.383, 5.607], [7.015, 8.837, 9.271], [1.913, 8.956, 12.215], [0.184, 4.73, 13.549], [5.434, 7.376, 11.545], [3.03, 7.819, 5.959], [0.044, 4.913, 8.338], [-0.023, 0.33, 9.74], [8.052, 3.543, 11.945], [7.813, 9.475, 11.711], [6.009, 4.815, 11.268], [2.437, 5.949, 15.012], [4.617, 9.996, 6.128], [5.6, 1.878, 5.613], [1.66, 4.864, 8.394], [2.139, 3.711, 7.362], [1.77, 5.165, 13.758], [7.813, 6.876, 10.983], [6.594, 3.238, 11.28], [2.478, 9.123, 9.243], [7.954, 4.515, 5.871], [6.218, 6.314, 10.642], [3.749, 8.804, 8.308], [10.024, 2.492, 7.293], [2.183, 3.877, 5.741], [6.658, 2.862, 9.678], [4.959, 3.397, 7.687], [1.483, 0.105, 12.034], [9.533, 3.183, 11.376], [3.728, 3.622, 5.311], [8.817, 10.15, 6.007], [9.662, 0.844, 5.276], [1.021, 2.878, 5.145], [1.15, 9.013, 8.306], [3.225, 8.922, 13.103], [6.219, 6.394, 9.022], [2.187, 6.271, 7.799], [-0.02, 4.396, 11.965], [2.947, 3.305, 10.571], [5.723, 0.973, 8.086], [9.515, 8.481, 9.809], [2.588, 0.178, 9.712], [6.803, 7.678, 8.158], [1.872, 5.429, 5.332], [10.202, 9.527, 8.79], [5.679, 7.827, 6.989], [4.033, 6.19, 14.901], [5.149, 3.364, 6.059], [10.038, 2.383, 5.665], [9.385, 9.998, 7.509], [8.171, 4.303, 7.487], [5.798, 0.552, 6.504], [4.088, 2.427, 9.821], [9.48, 3.697, 8.235], [8.848, 3.365, 5.125], [9.996, 1.759, 11.956], [4.233, 8.568, 6.794], [8.051, 8.446, 10.503], [9.375, 3.193, 9.757], [7.244, 10.468, 6.124], [8.555, 5.945, 5.355], [9.135, 7.288, 6.074], [0.064, 3.324, 14.35], [5.37, 2.38, 8.845], [8.223, 7.359, 7.433], [0.26, 7.228, 6.252], [1.817, 6.752, 6.287], [8.934, 8.699, 5.273], [1.296, 0.81, 10.527], [0.987, 1.107, 22.911], [5.225, 4.214, 19.356], [3.582, 2.858, 21.826], [4.967, 8.25, 19.071], [8.83, 6.358, 21.803], [1.427, 4.201, 18.715], [2.465, 4.606, 21.531], [7.068, 5.978, 15.633], [7.71, 4.608, 21.518], [2.303, 3.2, 17.206], [4.952, 2.862, 23.3], [7.394, 9.852, 23.336], [6.246, 1.106, 22.922], [0.844, 9.457, 18.259], [3.582, 6.359, 21.824], [7.915, 1.098, 19.19], [8.828, 9.857, 21.802], [2.139, 2.855, 23.348], [4.078, 1.019, 13.81], [9.29, 7.8, 17.085], [8.986, 2.898, 19.67], [6.247, 4.607, 22.92], [10.197, 2.857, 23.278], [0.991, 4.605, 22.913], [3.628, 1.688, 17.572], [5.837, 8.828, 14.166], [6.28, -0.161, 19.048], [4.992, 1.114, 21.341], [4.992, 8.108, 21.34], [7.396, 6.358, 23.334], [2.137, 6.358, 23.34], [0.721, 2.05, 16.809], [7.711, 8.107, 21.516], [10.239, 1.111, 21.322], [8.108, 0.849, 14.534], [9.196, 4.698, 17.388], [10.24, 8.111, 21.323], [4.056, 6.351, 19.694], [6.258, 2.457, 19.151], [6.248, 8.105, 22.918], [-0.17, 7.843, 14.738], [7.395, 2.859, 23.336], [0.991, 8.108, 22.911], [6.571, 7.794, 18.027], [3.58, 9.861, 21.823], [4.951, 9.861, 23.295], [3.783, 2.853, 19.812], [2.136, 9.858, 23.344], [7.868, 6.287, 17.473], [8.852, 6.347, 19.537], [4.673, 1.068, 19.218], [8.889, 9.836, 19.687], [10.198, 6.359, 23.278], [4.951, 6.359, 23.3], [6.442, 5.001, 18.038], [10.049, 8.235, 19.032], [2.649, 10.502, 15.767], [4.548, 1.398, 15.698], [3.933, 4.505, 17.815], [10.047, 4.62, 19.18], [8.828, 2.858, 21.803], [2.585, 6.135, 18.259], [2.464, 1.11, 21.528], [10.239, 4.606, 21.325], [3.668, 7.721, 17.576], [2.466, 8.111, 21.53], [4.99, 4.612, 21.34], [3.78, 9.812, 19.675], [10.195, 9.863, 23.277], [7.71, 1.107, 21.525], [2.001, 5.234, 16.421], [0.986, 0.1, 16.698], [2.261, 2.351, 13.525], [8.469, 1.008, 17.335], [7.496, 9.648, 16.13], [5.346, 10.235, 12.34], [8.632, 2.733, 15.762], [5.265, 10.197, 16.372], [10.427, 9.878, 15.226], [3.882, 8.669, 15.302], [5.306, 4.673, 16.042], [0.866, 6.677, 19.007], [1.587, 2.376, 10.555], [6.093, 2.67, 15.788], [3.257, 3.1, 15.38], [9.358, -0.048, 13.062], [9.792, 5.955, 14.122], [8.517, 8.435, 14.242], [3.308, 3.493, 12.101], [5.959, 1.974, 12.002], [1.784, 7.438, 15.23], [6.935, 6.981, 13.475]]}, "run_times": ["melt and quench of 2 cells with the learned potential PET-MAD, 64 runs (164 atoms): 2,233 to 5,214 s each on 4 vCPUs (AMD EPYC, Intel Xeon).", "r²SCAN relaxation in VASP, 128 runs (164 atoms): 1,324 to 6,794 s each on 16 vCPUs (AMD EPYC, Intel Xeon).", "HSE06 single point in VASP, 4 runs (164 atoms): 1,535 to 2,508 s each on 16 vCPUs (AMD EPYC)."]}